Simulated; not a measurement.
{"formula": "Ac4N2Te2Se", "space_group": "C2/m", "property": "effective masses", "method": {"name": "r²SCAN+rVV10 without spin–orbit coupling or phonons, as the bare bands' conductivity masses, averaged over each edge's carriers at 300 K", "program": "The DFT code and BoltzTraP2 26.3.1", "known_error": "In our tests against HSE06 with spin–orbit coupling, r²SCAN's mean masses were 8% off for the electrons of 12 semiconductors and 13% off for the holes of nine, which were mostly too light."}, "notes": ["A carrier's mass is the harmonic mean over directions.", "The distance to the next band is the least at one k-point, among the states within 0.1 eV of the edge.", "Spin–orbit coupling on its heavy atoms can change the masses markedly.", "Coordinates of k are in the reciprocal axes of the conventional cell.", "The remaining notes are on the crystal's structure and ground state.", "Without spin–orbit coupling, a narrow gap in r²SCAN+rVV10 of a compound of Sb, Te, Hg or Tl can be too wide as well as too narrow."], "values": {"electron_mass_mₑ": 0.8, "electron_masses_by_direction_mₑ": {"along b": 0.34, "at 11° from c": 1.5, "at 11° from the normal to the bc plane": 7.1}, "electron_density_of_states_mass_mₑ": 1.6, "effective_density_of_conduction_states_at_300_K_per_cm3": 4.9e+19, "conduction_bottom_at": "zone-boundary point k = (1, 0, 0)", "distance_to_the_next_conduction_band_eV": 1.13, "hole_mass_mₑ": 0.71, "hole_masses_by_direction_mₑ": {"at 3° from the normal to the bc plane": 0.33, "at 3° from c": 1.0, "along b": 4.3}, "hole_density_of_states_mass_mₑ": 1.1, "effective_density_of_valence_states_at_300_K_per_cm3": 2.8e+19, "valence_top_at": "Γ", "distance_to_the_next_valence_band_eV": 0.31}, "structure": {"cell": {"a": 16.642, "b": 4.323, "c": 8.002, "beta": 110.07}, "sites": [["Ac", "4i", 0.2122, 0, 0.1584], ["Ac", "4i", 0.4607, 0, 0.241], ["N", "4i", 0.3266, 0, 0.022], ["Te", "4i", 0.1301, 0, 0.5347], ["Se", "2a", 0, 0, 0]], "relaxed_in": "r²SCAN+rVV10", "starting_structure": "a calculated one from the Alexandria database"}, "ground_state": {"method": "r²SCAN+rVV10", "program": "dft", "energy_above_hull_meV_per_atom": 4, "magnetic_order": "none"}, "run_times": {"this_property": ["r²SCAN+rVV10 single point with band energies, 6 runs (9 atoms, 36 k-points): from 10 s (bands at 58 k-points) to 50 s (bands at 320 k-points) on 16 vCPUs, summing to 3.0 min.", "BoltzTraP2, band interpolation and Boltzmann transport (9 atoms, 4 bands, 687 irreducible k-points): 28 s on 4 vCPUs (AMD EPYC).", "Together these used 49 vCPU-minutes."]}}